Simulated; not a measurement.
{"formula": "Co2Ge3Te3", "space_group": "R-3", "property": "electric field gradients and quadrupole couplings", "method": {"name": "r²SCAN", "program": "dft", "known_error": "In our tests on 74 crystals, 83 quadrupole couplings of various elements lay typically 10% from the measured ones, and within 25% four times in five, though small ones can be far off."}, "notes": ["The gradients are for atoms at rest. Vzz is the tensor's principal value of largest size. A coupling is the size of eQVzz/h, for the isotope's tabulated quadrupole moment Q (Stone, IAEA, INDC(NDS)-0833, 2021). A site's number counts its element's sites in the structure's order.", "Spin–orbit coupling is left out, which can move the gradients at and beside Te. In our tests it moved some heavy elements' by next to nothing, and Bi's in Bi₂Se₃ by over half."], "caution": "The crystal's structure or ground state is in some doubt; see the notes after the results.", "values": {"sites": {"Co1": {"Vzz_1e21_V_per_m2": -1.7, "asymmetry": 0.0, "Vzz_axis": "along c", "isotope": "59Co", "quadrupole_coupling_size_MHz": 17.2, "highest_NQR_line_MHz": 3.69}, "Co2": {"Vzz_1e21_V_per_m2": -1.3, "asymmetry": 0.16, "Vzz_axis": "at 60° to its shortest bond (to Ge)", "isotope": "59Co", "quadrupole_coupling_size_MHz": 13.2, "highest_NQR_line_MHz": 2.83}, "Ge1": {"Vzz_1e21_V_per_m2": -21.1, "asymmetry": 0.42, "isotope": "73Ge", "quadrupole_coupling_size_MHz": 99.8, "highest_NQR_line_MHz": 16.4}, "Ge2": {"Vzz_1e21_V_per_m2": -21.2, "asymmetry": 0.4, "isotope": "73Ge", "quadrupole_coupling_size_MHz": 101, "highest_NQR_line_MHz": 16.5}, "Te1": {"Vzz_1e21_V_per_m2": -6.29, "asymmetry": 0.44}, "Te2": {"Vzz_1e21_V_per_m2": -6.02, "asymmetry": 0.12}}}, "structure": {"cell": {"a": 12.328, "c": 15.104}, "sites": [["Co", "6c", 0, 0, 0.2444], ["Co", "18f", 0.0013, 0.499, 0.2472], ["Ge", "18f", 0.0052, 0.8407, 0.1609], ["Ge", "18f", 0.0509, 0.782, 0.4488], ["Te", "18f", 0.018, 0.1791, 0.3344], ["Te", "18f", 0.0545, 0.601, 0.6014]], "relaxed_in": "r²SCAN", "starting_structure": "a calculated one from the Materials Project"}, "ground_state": {"method": "r²SCAN", "program": "dft", "energy_above_hull_meV_per_atom": 0, "magnetic_order": "none"}, "notes_on_the_results": {"notes": ["By Löwdin's projections, Co1's d orbitals hold 8.01 electrons, and dxy + dx²−y² − (dxz + dyz)/2 − dz² is −0.06, with z along the axis of Vzz; Co2's d orbitals hold 8.01 electrons, and dxy + dx²−y² − (dxz + dyz)/2 − dz² is −0.05, with z along the axis of Vzz. These counts move charge from anions to cations, so they compare only between sites with like neighbours, and to about 0.03 electron. A positive imbalance makes Vzz more positive, but uneven p orbitals, which aren't counted, often outweigh it.", "The remaining notes are on the crystal's structure and ground state.", "Without spin–orbit coupling, a narrow gap in r²SCAN of a compound of Sb, Te, Hg or Tl can be too wide as well as too narrow."]}, "run_times": {"this_property": ["r²SCAN single point with electric field gradients (32 atoms, 54 k-points): 24 s on 16 vCPUs (AMD EPYC).", "r²SCAN single point (32 atoms, 54 k-points): 38 s on 16 vCPUs (AMD EPYC).", "Together these used 17 vCPU-minutes."]}}